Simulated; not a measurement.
{"formula": "K3ReF8", "space_group": "P6_3mc", "property": "effective masses", "method": {"name": "r²SCAN without spin–orbit coupling or phonons, as the bare bands' conductivity masses, averaged over each edge's carriers at 300 K", "program": "The DFT code and BoltzTraP2 26.3.1"}, "notes": ["A carrier's mass is the harmonic mean over directions.", "The distance to the next band is the least at one k-point, among the states within 0.1 eV of the edge.", "Spin–orbit coupling on its heavy atoms can change the masses markedly.", "The moments are held in their order, which a real crystal may have lost at 300 K. Another order, even of nearly the same energy, can halve or double a heavy mass.", "Values are capped at 50 mₑ. A heavier mass is only rough, and the interpolation's noise can make it far too light.", "The remaining notes are on the crystal's structure and ground state.", "With spin–orbit coupling a gap in r²SCAN is usually too narrow, so it needn't be nearer the real one than the gap without.", "The magnetic orders were compared without spin–orbit coupling, which is strong on Re, and can change which is lowest.", "r²SCAN can choose the wrong magnetic order, or give one to a crystal that really has none."], "caution": "Some of these results are doubtful; see the notes after them.", "structure": {"cell": {"a": 7.921, "c": 6.797}, "sites": [["K", "6c", 0.1539, 0.8461, 0], ["Re", "2b", "1/3", "2/3", 0.4394], ["F", "2a", 0, 0, 0.2574], ["F", "2b", "1/3", "2/3", 0.1505], ["F", "6c", 0.2224, 0.7776, 0.6147], ["F", "6c", 0.4696, 0.5304, 0.3555]], "relaxed_in": "r²SCAN", "starting_structure": "a calculated one from the Alexandria database"}, "values": {"electron_mass_mₑ": "over 50", "electron_masses_by_direction_mₑ": {"in the ab plane": "over 50", "along c": "over 50"}, "electron_density_of_states_mass_mₑ": 38, "effective_density_of_conduction_states_at_300_K_per_cm3": 5.8e+21, "conduction_bottom_at": "L", "distance_to_the_next_conduction_band_of_its_spin_eV": 0.0, "hole_mass_mₑ": "over 50", "hole_masses_by_direction_mₑ": {"in the ab plane": "over 50", "along c": "over 50"}, "hole_density_of_states_mass_mₑ": 35, "effective_density_of_valence_states_at_300_K_per_cm3": 5.1e+21, "valence_top_at": "M", "distance_to_the_next_valence_band_of_its_spin_eV": 0.0}, "ground_state": {"method": "r²SCAN", "program": "dft", "energy_above_hull_meV_per_atom": 13, "magnetic_order": "antiferromagnetic", "kind_of_order_is_decided_in_this_method": false}, "notes_on_the_results": {"notes": ["Electrons, whose edge lies at L: 160 mₑ in the ab plane and 330 along c, with a harmonic mean of 190. Their density-of-states mass, with all bands and valleys, is 37.8 mₑ. At the edge's own wavevector, the next band of its spin lies 0.03 eV higher. Among the states within 0.1 eV of the edge, that vertical distance falls to zero.", "The valence band comes within 0.02 eV of its top at L too.", "Holes, whose edge lies at M: 81 mₑ in the ab plane and 2300 along c, with a harmonic mean of 120. Their band comes within 0.02 eV of that edge at L, where the gap counts as direct. Their density-of-states mass, with all bands and valleys, is 34.6 mₑ. At the edge's own wavevector, the next band of its spin lies 0.03 eV lower. Among the states within 0.1 eV of the edge, that vertical distance falls to zero.", "The interpolation failed our checks on a uniform k-mesh of 162 points, so these masses are from one of 576, with any finer points near the band edges.", "The remaining notes are on the crystal's structure and ground state.", "The magnetic order is undecided, since the lowest states are too close to rank with confidence.", "The gap depends on the order: in r²SCAN and on the same k-points, another state, with a net moment of 2.0 μB per formula unit, has a gap that is 0.13 eV narrower.", "Without a U, the gap in r²SCAN of a compound with moments on an open d shell can be several times too narrow."], "on_the_method": {"known_error": "We have no test on magnets or on bands as narrow as its electrons' and holes', whose masses depend strongly on the functional, and whose real carriers often hop as small polarons."}}, "run_times": {"this_property": ["r²SCAN single point with band energies, 8 runs (24 atoms, 150 k-points, spin-polarised): from 23 s (bands at 26 k-points) to 3.4 min (bands at 320 k-points) on 16 vCPUs, summing to 15 min.", "BoltzTraP2, band interpolation and Boltzmann transport, 2 runs (24 atoms, 10 bands): 4 s (70 irreducible k-points) and 5 s (26 irreducible k-points) on 4 vCPUs (AMD EPYC).", "Together these used 4.0 vCPU-hours."]}}